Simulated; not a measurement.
{"formula": "CsHgPuSe3", "space_group": "Cmcm", "property": "band gap", "method": {"name": "HSE06, without phonons or spin–orbit coupling", "program": "dft", "known_error": "We have no test on such magnets, and in our tests on four magnetic dioxides of actinides HSE06 missed the measured gap by 0.3 eV on average."}, "notes": ["Spin–orbit coupling, which is left out, splits a partly filled f shell, and may change this gap markedly.", "The remaining notes are on the crystal's structure and ground state.", "A partly filled 5f shell has several states in r²SCAN, and a calculation can end in one that is up to 0.1 eV per atom above the lowest, with another gap and another ranking of the magnetic orders.", "r²SCAN puts the filled 5f levels of plutonium too high and the empty ones too low, so the real gap may be much wider than r²SCAN's.", "r²SCAN+rVV10 can choose the wrong magnetic order, or give one to a crystal that really has none."], "caution": "The crystal's structure or ground state is in some doubt; see the notes after the results.", "values": {"band_gap_eV": 1.81, "gap_type": "direct", "valence_top_at": "Γ", "conduction_bottom_at": "Γ", "least_direct_gap_eV": 1.81, "band_gap_with_spin_orbit_eV": null}, "structure": {"cell": {"a": 4.316, "b": 15.777, "c": 11.178}, "sites": [["Cs", "4c", 0, 0.2563, 0.25], ["Hg", "4c", 0, 0.547, 0.25], ["Pu", "4a", 0, 0, 0], ["Se", "4c", 0, 0.9382, 0.25], ["Se", "8f", 0, 0.3761, 0.5444]], "relaxed_in": "r²SCAN+rVV10", "starting_structure": "a calculated one, made by putting other elements into a structure from the Materials Project or the Crystallography Open Database and relaxing it with the learned potential PET-OMat"}, "ground_state": {"method": "r²SCAN+rVV10", "program": "dft", "energy_above_hull_meV_per_atom": 0, "band_gap_eV": 0.6, "band_gap_with_spin_orbit_eV": 0.6, "magnetic_order": "ferromagnetic", "kind_of_order_is_decided_in_this_method": false}, "notes_on_the_results": {"notes": ["Both edges belong to the majority spin.", "HSE06 with spin–orbit coupling isn't set up here for magnets. The change that the coupling makes in r²SCAN+rVV10 would leave a gap of 1.81 eV, but what it does to this partly filled shell there needn't hold in HSE06.", "The remaining notes are on the crystal's structure and ground state.", "The ground state's moments on plutonium are the spins alone, without the orbital moments that spin–orbit coupling brings. The real moments on plutonium, and their order, may be quite different, or they may vanish.", "The magnetic order is undecided, since the lowest states are too close to rank with confidence."]}, "run_times": {"this_property": ["HSE06 single point with band energies, 2 runs (12 atoms, 24 k-points, bands at 4 k-points, spin-polarised): 11 to 12 min each on 16 vCPUs (Intel Xeon).", "PBEsol+U single point, 2 runs (12 atoms, 10 k-points, spin-polarised): 31 to 72 s each on 4 vCPUs (Intel Xeon).", "PBEsol+U search for the lowest filling of the orbitals (12 atoms, 10 k-points, spin-polarised, light settings): 3.5 min on 4 vCPUs (Intel Xeon).", "Together these used 6.6 vCPU-hours."]}}